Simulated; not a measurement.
{"formula": "Mg2In2Te5", "space_group": "P-3m1", "property": "relaxed structure and formation energy", "method": {"name": "r²SCAN+rVV10", "program": "dft", "known_error": "On layered crystals in our tests, it missed measured formation enthalpies by 0.08 eV per atom and volumes by 1.9% on average. Its competing phases and elements may have used any of our builds. Put on one zero, their energies agreed within 0.13 meV per atom in nine of ten, but about one magnetic run in fifty ended in another state."}, "notes": ["The values with spin–orbit coupling rest on a further run, with no atom moved. All the others leave it out.", "The hull is built from a list of measured and predicted phases of these elements, in the same method. Most of those were relaxed by a learned potential and then loosely by DFT, which in a few left the potential's cell as it was.", "A label such as Te1 counts that element's sites, in the structure's order.", "The formation energy is relative to hcp Mg, fcc In and trigonal Te.", "Our list of phases has no other structure of this formula, so none was compared.", "Without spin–orbit coupling, a narrow gap in r²SCAN+rVV10 of a compound of Sb, Te, Hg or Tl can be too wide as well as too narrow.", "With spin–orbit coupling a gap in r²SCAN+rVV10 is usually too narrow, so it needn't be nearer the real one than the gap without."], "caution": "Some of these results are doubtful; see the notes after them.", "values": {"formation_energy_eV_per_atom": -0.68, "energy_above_hull_meV_per_atom": 20, "cohesive_energy_eV_per_atom": 3.06, "band_gap_eV": 0.85, "gap_is_direct": false, "least_direct_gap_eV": 0.87, "density_g_per_cm3": 5.24, "volume_Å3_per_atom": 32.28, "magnetic_order": "none", "formation_energy_with_spin_orbit_eV_per_atom": -0.674, "band_gap_with_spin_orbit_eV": 0.63, "least_direct_gap_with_spin_orbit_eV": 0.63, "dimensions_of_bonding": 2, "is_polar": false, "nearest_neighbours_Å": {"In–Te": 2.71, "Mg–Te": 2.89}, "neighbours": {"Mg": "6 Te (3 at 2.89 and 3 at 3.04 Å) [MgTe₆ octahedron, angles 86 to 98°]", "In": "4 Te (1 at 2.71 and 3 at 2.84 Å) [InTe₄ tetrahedron, angles 100 to 118°]", "Te1": "6 Mg at 3.04 Å", "Te2": "3 In at 2.84 Å", "Te3": "1 In at 2.71 Å and 3 Mg at 2.89 Å"}, "lowest_mixture_of_other_formulas": [{"formula": "MgIn2Te4", "space_group": "I-4", "share_of_atoms": 0.778, "formation_energy_eV_per_atom": -0.606, "structure_is_from": "the Materials Project"}, {"formula": "MgTe", "space_group": "P6_3mc", "share_of_atoms": 0.222, "formation_energy_eV_per_atom": -1.029, "structure_is_from": "the Materials Project"}], "energy_above_that_mixture_meV_per_atom": 20}, "structure": {"cell": {"a": 4.343, "c": 17.788}, "sites": [["Mg", "2d", "1/3", "2/3", 0.0967], ["In", "2d", "1/3", "2/3", 0.6706], ["Te", "1a", 0, 0, 0], ["Te", "2d", "1/3", "2/3", 0.4049], ["Te", "2d", "1/3", "2/3", 0.8228]], "relaxed_in": "r²SCAN+rVV10", "before_relaxation": {"source": "a calculated one, made by putting other elements into a structure from the Materials Project or the Crystallography Open Database and relaxing it with the learned potential PET-OMat", "space_group": "P-3m1", "cell": {"a": 4.414, "c": 19.155}, "sites": [["Mg", "2d", "1/3", "2/3", 0.0901], ["In", "2d", "1/3", "2/3", 0.693], ["Te", "1a", 0, 0, 0], ["Te", "2d", "1/3", "2/3", 0.3773], ["Te", "2d", "1/3", "2/3", 0.8364]]}}, "notes_on_the_results": {"notes": ["DFT reaches this structure both by itself and after a learned potential has taken the relaxation's first steps. No distortion of lower symmetry was looked for, except any that an order of spins or orbitals brings, so the crystal may be unstable against one.", "The crystal's relaxation moved far from the starting structure.", "Through its 6 Te, Mg shares edges with 9 Mg, and corners with 3 Mg (Mg–Te–Mg 180°) and 3 In. Through its 4 Te, In shares corners with 3 Mg and 6 In (In–Te–In 100°).", "The strongest bonds, judged by their lengths, form layers, and the shortest contact between those is Te–Te at 4.21 Å.", "No moments survive from a start with parallel spins.", "The band gap is indirect, from a point near k = (0.1, 0, 0.17) to Γ. At their nearest, the two edges' k-points lie 0.17 Å⁻¹ apart. The least direct gap lies at Γ. Here k is in the reciprocal axes of the conventional cell."]}, "run_times": {"relaxation_and_ground_state": ["r²SCAN+rVV10 single point, 3 runs (9 atoms): from 10 s (72 k-points) to 12 s (36 k-points, spin-polarised) on 4 vCPUs (AMD EPYC), summing to 34 s.", "r²SCAN+rVV10 relaxation, 2 runs (9 atoms): 7 s (225 k-points, 2 steps) and 11 s (98 k-points, 7 steps) on 16 vCPUs (AMD EPYC).", "r²SCAN+rVV10 relaxation, 2 runs (9 atoms, 36 k-points): 12 s (3 steps) and 25 s (7 steps) on 4 vCPUs (AMD EPYC).", "r²SCAN+rVV10 single point with band energies (9 atoms, 98 k-points, bands at 72 k-points): 7 s on 16 vCPUs (AMD EPYC).", "r²SCAN+rVV10 single point with band energies, 2 runs (9 atoms, 98 k-points): 10 s (bands at 15 k-points) and 12 s (bands at 12 k-points) on 4 vCPUs (AMD EPYC).", "r²SCAN+rVV10+SOC single point with band energies, 2 runs (9 atoms, 72 k-points): 9 s (with a search for the band edges over many further k-points) and 14 s (bands at 10 k-points) on 16 vCPUs (AMD EPYC).", "Together these used 19 vCPU-minutes."]}}